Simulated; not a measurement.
{"property": "formation energy and charge levels of a defect in a 2D semiconductor or insulator", "host": "monolayer PdSe₂ (pentagonal)", "formula": "PdSe2", "defect": "Ca on a site of Pd", "symbol": "Ca_Pd", "series": ["Atoms on a site of Pd, in monolayer PdSe₂, with what is put in changing", "Monolayers with Ca on the site of a cation, with the host changing"], "method": "Plane-wave PAW DFT in our DFT code, on a free-standing monolayer that repeats only in its plane, with no symmetry and no vibrations. r²SCAN+rVV10 made 74 rough relaxations in a cell of 48 sites at one k-point, from different sites, remade bonds, random moves and net spins, and from the lowest neutral shapes among 120 relaxations in a learned potential. The search had no starts from the learned potential PET-MAD. In 3,051 other cases its starts gave a neutral form over 0.1 eV (4% of a typical gap) below the other first starts' in 1.0%, and such a form of another defect in 2.4%. That test covered only neutral states. r²SCAN+rVV10 relaxed the lowest few at each charge in the main cell of 72 sites at Γ, and HSE06, which has no dispersion here, relaxed the lowest few of those, and each charge's shape at the next. r²SCAN+rVV10 also tried HSE06's lowest. rev-vdW-DF2 relaxed only r²SCAN+rVV10's lowest, or failing that HSE06's. Each of these three functionals has its own lattice, which is held. Forces were brought under 0.025 eV/Å. The charges from −2 to +2 were tried. The screened hybrid is a single point on HSE06's structure. It is r²SCAN with a share of exact exchange that follows the sheet's calculated screening, from 7% at short range to 100% at long range. Spin–orbit coupling is only in the values that name it, which are single points with any moment along the normal. Each listed charge's lowest state in the main cell was tested by our DFT code's search for lower electronic states. A charged cell is corrected to a lone defect by our own form of the dielectric-slab correction (after Komsa and others, Phys. Rev. X 4, 031044), with r²SCAN+rVV10's static polarisabilities and the far atoms' potentials.", "lab_check_and_known_error": "This kind missed its lab check for levels, sites and ionisation energies, and passed it for the type of doping. The levels were measured by tunnelling in Mo and W dichalcogenides on substrates, while these sheets are free, and are themselves uncertain by 0.1 to 0.35 eV. With spin–orbit shifts added, HSE06's one-electron levels missed 21 measured depths by 0.30 eV on average (14% of the gap, against a mark of 10%), mostly by being shallower, and ordered 87% of clearly different pairs rightly. Its charge transition levels missed 12 by 0.29 eV (15%), the screened hybrid's by 0.27 (14%), and both ordered only 55% rightly. HSE06 had the measured type of doping in 24 of 26 cases, and the site, shape or spin in 10 of 14, some of them measured on thicker crystals, and two hosts' ionisation energies missed by 3% on average. Before doubtful measurements were set aside those were 25 of 29, 10 of 15 and, for three hosts, 6%. No formation energy was checked against a measurement. In r²SCAN+rVV10, and mostly in Mo and W dichalcogenides, a cell about twice as large moved formation energies and levels by 0.02 eV on average (under 1% of the mean energy or gap), though a shallow carrier's can move by 0.2. In that functional VASP repeated 49 formation energies to 0.02 eV on average (0.7% of their mean size), and 99 levels to under 0.01 eV (0.3% of the gap). In 59 cases from across this kind, a search with three times the starts found an HSE06 state that was over 0.1 eV lower (4% of a typical gap) at 10 of 195 charges, by up to 0.85 eV, though at none in a Mo or W dichalcogenide.", "definitions": "A defect counts as named while its guests stay near their sites and no other atom leaves its own by most of a bond. Other defects of the same atoms, such as swaps, weren't searched in full. Charge transition levels are thermodynamic, between the lowest shapes and spins found at each charge, and include the weakly screened energy of charging a sheet in vacuum. Of the band gaps, only the screened hybrid's and G₀W₀'s have that energy too, so a level just beyond another method's edge (a negative depth) can be inside a free sheet's gap. The screened hybrid's depths can be a few tenths of an eV too large, as its gap is mostly wider than G₀W₀'s and lacks spin–orbit coupling. A substrate or a dielectric would narrow the gap, and make donors and acceptors shallower. A carrier spreads over the cell if its mean weight on the outer half of the atoms is over 60% of that on all. A charge that is only such a carrier isn't counted, and a method that doesn't hold a charge has no value for its levels. A defect that is positive at mid-gap acts as a donor, and one that is negative as an acceptor, while a neutral one may still be a deep trap. There two charges are given where a level lies within 0.1 eV, and a neutral defect's spread carrier counts as given up. The screening length is 2π times the in-plane polarisability. One-electron levels are Kohn–Sham eigenvalues above that method's valence band, aligned by the far atoms with no charge correction. They're among the ten bands on either side of the last filled one, less those that spread over the cell. Without spin or spin–orbit coupling each holds two electrons. HSE06's solid reservoirs have r²SCAN+rVV10's cells, which are scaled to its own minimum unless they hold layers, chains or molecules. In a limit that is rich in one of the host's elements, the monolayer sets the other's, and no further compound is considered. A method in which the monolayer is unstable against its elements has no such limits. Heights count from the bent sheet, and nearest atoms are in Å from the defect's middle, with z along the normal. Moments are Hirshfeld's. A small v is a vacancy.", "notes": ["HSE06 suits metals poorly, so its formation energies that rest on metallic Pd are less sure, though the levels don't rest on that. In HSE06, r²SCAN+rVV10 and rev-vdW-DF2 that metal has a cohesion of about 3.0, 4.4 and 4.0 eV an atom.", "Ca_Pd(-1) bends or strains the whole cell, so its energy depends on the cell's size.", "Ca_Pd(-2) bends or strains the whole cell, so its energy depends on the cell's size.", "Ca_Pd(-2) fits the model of its charge poorly, so its correction is less sure.", "In r²SCAN+rVV10 the level to the charge +2 lies well inside the valence band, and isn't listed.", "At the charge +1, r²SCAN+rVV10 didn't hold a further hole at the defect."], "host_values": {"lattice_constants_Å": {"HSE06": [5.681, 5.846], "r²SCAN+rVV10": [5.642, 5.846], "rev-vdW-DF2": [5.678, 5.882]}, "bonds_in_HSE06_Å": {"Se–Se": [2.37], "Pd–Se": [2.43, 2.44]}, "band_gap_eV": {"HSE06": 2.21, "screened hybrid": 2.8, "r²SCAN+rVV10": 1.61, "rev-vdW-DF2": 1.39, "r²SCAN+rVV10 with spin–orbit coupling": 1.6, "G₀W₀ from r²SCAN, on HSE06's structure": 2.54}, "valence_band_from_the_vacuum_eV": {"HSE06": -5.97, "screened hybrid": -6.3, "r²SCAN+rVV10": -5.61, "rev-vdW-DF2": -5.6, "r²SCAN+rVV10 with spin–orbit coupling": -5.61}, "static_screening_length_in_r²SCAN+rVV10_Å": 28.5, "formation_energy_eV_per_formula_unit": {"HSE06": -1.3, "r²SCAN+rVV10": -0.51, "rev-vdW-DF2": -0.38}}, "formation_energy_when_neutral_eV": {"caution": "Some of these results are doubtful; see the notes after them.", "from fcc Ca and fcc Pd": {"HSE06": -1.68, "r²SCAN+rVV10": -2.29, "rev-vdW-DF2": -2.07}, "on the two limits": "They are lower bounds, since a guest's own compounds with the host's elements may form first, which can raise them by several eV.", "Se-rich, with Ca from fcc Ca": {"HSE06": -2.98, "r²SCAN+rVV10": -2.8, "rev-vdW-DF2": -2.45}, "Pd-rich, with Ca from fcc Ca": {"HSE06": -1.68, "r²SCAN+rVV10": -2.29, "rev-vdW-DF2": -2.07}, "notes_on_the_results": {"caution": ["The defect bends or strains the whole cell, so its energies depend on the cell's size, and a substrate would change them."]}}, "charge_with_the_Fermi_level_at_mid_gap": {"HSE06": "0", "screened hybrid": "0", "r²SCAN+rVV10": "0", "rev-vdW-DF2": "0"}, "charges_stable_within_the_gap": {"HSE06": [0], "screened hybrid": [0, -1]}, "charge_transition_levels": [{"transition": "(0/-1)", "from_the_vacuum_eV": {"HSE06": -3.59, "screened hybrid": -3.74, "r²SCAN+rVV10": -3.74, "rev-vdW-DF2": -3.86, "r²SCAN+rVV10 with spin–orbit coupling": -3.75}, "above_the_valence_band_eV": {"HSE06": 2.38, "screened hybrid": 2.56, "r²SCAN+rVV10": 1.87, "rev-vdW-DF2": 1.74, "r²SCAN+rVV10 with spin–orbit coupling": 1.86}, "below_the_conduction_band_eV": {"HSE06": -0.17, "screened hybrid": 0.24, "r²SCAN+rVV10": -0.26, "rev-vdW-DF2": -0.35, "r²SCAN+rVV10 with spin–orbit coupling": -0.25}}, {"transition": "(-1/-2)", "from_the_vacuum_eV": {"HSE06": -3.33, "screened hybrid": -3.4, "r²SCAN+rVV10": -3.38, "rev-vdW-DF2": -3.53, "r²SCAN+rVV10 with spin–orbit coupling": -3.38}, "above_the_valence_band_eV": {"HSE06": 2.64, "screened hybrid": 2.9, "r²SCAN+rVV10": 2.24, "rev-vdW-DF2": 2.06, "r²SCAN+rVV10 with spin–orbit coupling": 2.23}, "below_the_conduction_band_eV": {"HSE06": -0.43, "screened hybrid": -0.1, "r²SCAN+rVV10": -0.63, "rev-vdW-DF2": -0.67, "r²SCAN+rVV10 with spin–orbit coupling": -0.63}}], "agreement_of_the_methods": "HSE06, r²SCAN+rVV10 and rev-vdW-DF2 agree on the sign of the formation energy from the elements, and span 0.61 eV, or 27% of the largest. HSE06, screened hybrid, r²SCAN+rVV10 and rev-vdW-DF2 agree on its charge at mid-gap. From the vacuum, the 4 functionals' (0/-1) levels span 0.27 eV, or 12% of HSE06's gap. From the vacuum, the 4 functionals' (-1/-2) levels span 0.20 eV, or 9% of HSE06's gap.", "states": [{"charge": 0, "method": "HSE06", "net_spin_μB": 0, "structure": "One Ca lies 0.47 Å along the normal and 0.40 Å sideways from a site of Pd, with 6 Se at 2.85, 2.87, 2.91 (×2), 3.07 and 3.47 Å. The sheet bends by 0.6 Å across the cell.", "Bader_charges_e": ["Ca +1.52"], "one_electron_levels_in_the_gap_eV": {"HSE06": [], "r²SCAN+rVV10 with spin–orbit coupling": []}, "nearest_atoms": ["Ca 0.00 0.00 0.33", "Se -0.87 2.66 1.10", "Se -2.69 -0.61 1.26", "Se 0.18 -2.29 -1.36", "Se 2.00 1.10 -1.41", "Se 3.02 -0.45 0.08", "Se -3.71 0.88 -0.28", "Se -0.84 -3.36 0.51", "Se 0.19 3.85 -0.67"]}, {"charge": -1, "method": "HSE06", "net_spin_μB": 1, "structure": "One Se lies 1.08 Å outwards and 0.52 Å sideways from a site of Se, with 1 Pd at 2.45 Å and 1 Ca at 2.80 Å. From it, that site's other neighbours are 1 Se at 3.11 Å. One Ca lies 0.05 Å along the normal and 0.68 Å sideways from a site of Pd, with 6 Se at 2.80, 2.92, 2.95, 3.05 (×2) and 3.18 Å and 1 Pd at 3.58 Å. Those two sites are 2.44 Å apart. The sheet bends by 0.5 Å across the cell.", "largest_moments_μB": ["Se 0.54", "Se 0.36"], "Bader_charges_e": ["Se -0.54", "Ca +1.52"], "one_electron_levels_in_the_gap_eV": {"HSE06": ["0.05: up, filled, 77% on Se, 21% on Pd", "0.10: up, filled, 73% on Se, 26% on Pd", "0.72: up, filled, 85% on Se, 14% on Pd", "0.05: down, filled, 76% on Se, 22% on Pd", "0.11 (×2): down, filled, 76% on Se, 22% on Pd"], "r²SCAN+rVV10 with spin–orbit coupling": ["0.04 (×2): filled", "0.09 (×3): filled", "0.66: filled", "1.54: empty"]}, "charge_correction_eV": 0.69, "nearest_atoms": ["Se 0.37 -1.00 -2.07", "Ca -0.37 1.00 -0.25", "Se -1.10 -1.86 0.53", "Se -1.09 3.84 0.61", "Pd 2.33 -1.32 -0.65", "Se -2.92 0.87 1.15", "Se 1.81 2.51 -1.54", "Se 1.60 -3.56 -1.06", "Se 2.80 0.99 -0.01", "Se -3.99 2.27 -0.46", "Pd -3.42 -1.27 0.12", "Pd -0.56 -4.16 -0.09"], "next_states_found": [{"higher_by_eV": {"HSE06": 0.1}, "net_spin_μB": 1, "structure": "One Ca lies 0.46 Å along the normal and 0.44 Å sideways from a site of Pd, with 6 Se at 2.84, 2.86, 2.92 (×2), 2.97 and 3.48 Å and 1 Pd at 3.76 Å. The sheet bends by 0.7 Å across the cell."}]}, {"charge": -2, "method": "HSE06", "net_spin_μB": 0, "structure": "One Se lies 1.46 Å outwards and 0.86 Å sideways from a site of Se, with 1 Pd at 2.45 Å, 1 Se at 2.56 Å and 1 Ca at 2.87 Å. From it, that site's other neighbours are 1 Se at 3.93 Å. One Ca lies 0.25 Å along the normal and 1.09 Å sideways from a site of Pd, with 6 Se at 2.87, 2.95 (×2), 3.08, 3.27 and 3.30 Å and 2 Pd at 3.36 and 3.63 Å. Those two sites are 2.43 Å apart. The sheet bends by 0.5 Å across the cell.", "Bader_charges_e": ["Se -0.64", "Ca +1.53"], "one_electron_levels_in_the_gap_eV": {"HSE06": ["0.03: filled, 69% on Se, 30% on Pd", "0.12: filled, 72% on Se, 26% on Pd", "0.19: filled, 78% on Se, 20% on Pd", "0.24: filled, 75% on Se, 23% on Pd", "0.41: filled, 78% on Se, 18% on Pd", "0.57: filled, 82% on Se, 17% on Pd"], "r²SCAN+rVV10 with spin–orbit coupling": ["0.06 (×2): filled", "0.11 (×2): filled", "0.18 (×2): filled", "0.21 (×2): filled", "0.32 (×2): filled", "0.55 (×2): filled"]}, "charge_correction_eV": 2.75, "nearest_atoms": ["Se 0.75 -1.28 -2.43", "Ca -0.34 0.46 -0.42", "Se -1.07 3.59 0.33", "Pd 2.44 -1.41 -0.66", "Se -1.12 -2.03 0.95", "Se 1.42 -3.47 -1.29", "Se -2.84 0.80 1.12", "Se 1.87 2.31 -1.51", "Se 2.87 0.87 0.07", "Se -3.96 2.10 -0.52", "Pd -3.38 -1.40 0.27", "Pd -0.54 -4.22 -0.01"]}], "run_times": ["r²SCAN+rVV10 single point in our DFT code (48 atoms): 26 s on 4 vCPUs (AMD EPYC).", "r²SCAN+rVV10 rough relaxations of the search, up to eight in turn, in our DFT code, 18 runs (48 atoms): 85 to 1,710 s each on 4 vCPUs (AMD EPYC 9755).", "relaxations with a learned potential, and not DFT (48 atoms): 7 s on one shared H100.", "r²SCAN+rVV10 single point in our DFT code, 5 runs (72 atoms): 30 to 123 s each on 16 vCPUs (AMD EPYC, AMD EPYC 9755).", "r²SCAN+rVV10 relaxation in our DFT code, 6 runs (72 atoms): 130 to 314 s each on 16 vCPUs (AMD EPYC 9755).", "HSE06 single point in our DFT code (72 atoms): 16 s on one H200.", "HSE06 relaxation in our DFT code, 7 runs (72 atoms): 12 to 29 s each on one H100.", "HSE06 search for a lower electronic state in our DFT code, 4 runs (72 atoms): 27 to 36 s each on one H100.", "r²SCAN+rVV10 search for a lower electronic state in our DFT code, 3 runs (72 atoms): 290 to 372 s each on 16 vCPUs (AMD EPYC 9755).", "screened hybrid single point in our DFT code (72 atoms): 26 s on one H200.", "screened hybrid single point with a search for a lower electronic state in our DFT code, 3 runs (72 atoms): 35 to 74 s each on one H100.", "rev-vdW-DF2 single point in our DFT code (72 atoms): 23 s on 16 vCPUs (AMD EPYC).", "rev-vdW-DF2 relaxation with a search for a lower electronic state in our DFT code, 3 runs (72 atoms): 103 to 264 s each on 16 vCPUs (AMD EPYC 9755).", "r²SCAN+rVV10 spin–orbit single point in our DFT code (72 atoms): 11 s on one H200.", "r²SCAN+rVV10 spin–orbit single point with a search for a lower electronic state in our DFT code, 3 runs (72 atoms): 17 to 26 s each on one H100."]}